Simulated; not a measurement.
{"fragment": "AlClI3", "formula": "AlClI3", "face": "IrAl(110)", "about": "Part of a network of reactions for the thermal atomic layer deposition of IrAl on itself. The slab was cut from the crystal at rev-vdW-DF2's lattice (a = 3.006 Å), and is 6.5 Å thick, with its lowest 50% of atoms held and Al and Ir outermost. In rev-vdW-DF2 it had the lowest surface energy, by only 1 to 3%, of 8 endings of 5 low-index faces that aren't polar, each in its smallest cell, at chemical potentials midway between those of the film's equilibria with its two neighbouring solids. In rev-vdW-DF2's tests of this slab with Cl, CO and an adatom, a finer k-mesh than the energies' moved an energy of adsorption by up to 0.04 eV (2.2%), a wider cell (where the site was the same) by 0.02 eV (1.0%), and more held layers by 0.08 eV (4.1%), where the percentages are of those energies' mean size.", "method": "Plane-wave PAW DFT. rev-vdW-DF2 made the structures and vibrations, from starts that learned potentials proposed, and r²SCAN+rVV10, optB88-vdW and RPBE are single points on those structures. optB88-vdW is close kin to rev-vdW-DF2, so their agreement shows little, and RPBE has no dispersion, so it binds large fragments too weakly. A star marks what is adsorbed. Each fragment is alone in its cell on a clean face, where a film that grows is crowded and rough. Energies are electronic, with no zero-point energy unless they say so. The slab is Al32Ir32, with its lowest 32 atoms held, in a cell of 1.02 nm² by 25 Å, with a dipole correction. Its k-mesh is 2×2 shifted for structures and 3×3 for energies, which are extrapolated from a Gaussian smearing of 0.2 eV. Each energy had a search for lower electronic states. rev-vdW-DF2's also tested for a magnet, and the other methods have spin only where it found one. Free molecules and solids were relaxed in rev-vdW-DF2 too, in cells and meshes of their own, and each method has one cutoff for them and the slab. Atoms count as bonded within 1.22 times the sum of their covalent radii plus 0.1 Å, and hollows of different stacking aren't told apart. Wavenumbers are with the slab held still, so by the reduced mass the stretch of a bond to one of its atoms is too low, by up to about half where that atom is much the lighter.", "search": "The learned potential PET-MAD relaxed 112 starts, which were made by docking it at random sites. It then tried 96 changes to the lowest. Another learned potential relaxed 144 more starts. DFT relaxed 5 of the proposed structures.", "known_errors": ["Against 9 binding energies of H, O and small molecules on Ru, Rh and Ir, derived from measurements, the mean absolute error was 0.33 eV (29% of the mean size) in rev-vdW-DF2, 0.49 (43%) in r²SCAN+rVV10, 0.33 (29%) in optB88-vdW and 0.29 (25%) in RPBE. In rev-vdW-DF2, all of them were too strong. RPBE's error is mostly that of NH₃ and two alkanes, which it binds too weakly or not at all. In rev-vdW-DF2, 7 differences between them of over 0.2 eV (0.61 on average) were 25% off, and 100% had the right sign. So rev-vdW-DF2 missed our pass mark (0.2 eV and 25%, with differences under 50% off and 85% right in sign). Trends between faces are barely tested. No measured case had a halogen, a precursor or a large ligand, or was on Mo or a compound.", "In all 26 whole reactions that were checked against tabulated enthalpies (of metal halides, carbonyls and RuO₄), all four methods put the way from the gaseous precursor to the film too far uphill, by a mean 1.6 to 1.9 eV a molecule (47% to 57% of the mean size). Their spread doesn't show this error, and how it's shared among the steps is unknown.", "A random 75 early fragments were searched again, about three times as hard and from another seed. In rev-vdW-DF2 that found a state over 0.1 eV lower (3% of a mean formation energy) in 6 of them, by at most 0.8 eV. The larger ones among them had had about 50 to 65 starts on PET-MAD, where later ones have 112."], "first_starts_that_became_something_else_on_PET-MAD": {"AlClI2* + I*": 52, "AlClI* + 2 I*": 30, "AlCl* + 3 I*": 8, "AlI3* + Cl*": 4, "others": 1}, "formation_energy_eV": {"reaction": "Al(solid) + HCl(g) + 3 HI(g) → AlClI3* + 2 H2(g)", "rev-vdW-DF2": -7.26, "r²SCAN+rVV10": -7.91, "optB88-vdW": -7.39, "RPBE": -5.36, "range": "2.55 eV, 37% of their mean size (0.65 eV without RPBE)", "signs": "agree"}, "in_rev-vdW-DF2": {"bonded": "Al to 2 Al and 2 Ir; I to 1 Al and 2 Ir (×2); I to 1 Al", "bonds_to_the_slab_Å": {"Al1–Ir(s)": [2.55, 2.55], "Al1–Al(s)": [2.89, 3.01], "I3–Ir(s)": [2.74, 2.92], "I3–Al(s)": [2.93], "I4–Ir(s)": [2.74, 2.92], "I4–Al(s)": [2.93], "I5–Al(s)": [3.26]}, "own_bonds_Å": {"Al1–Cl2": 2.15, "Al1–I5": 2.57}, "bader_charge_e": 0.2, "bader_charges_e": {"Al1": 2.08, "Cl2": -0.81, "I3": -0.2, "I4": -0.2, "I5": -0.67}, "work_function_eV": {"clean": 5.22, "with_it": 5.14}, "d_band_centre_of_the_bonded_atoms_when_clean_eV": -1.69, "largest_move_of_a_slab_atom_Å": 0.17, "wavenumbers_cm-1": "21 31 38 42 52 61 67 88 95 120 123 172 177 333 472", "poses_and_their_eV_above_it_on_the_structures_mesh": [["Al to 2 Al and 2 Ir; I to 1 Al and 2 Ir (×2); I to 1 Al", 0.0], ["I to 1 Ir (×3)", 0.86], ["I to 1 Al and 2 Ir; I to 1 Ir (×2)", 0.92], ["Cl to 1 Ir; I to 1 Ir (×2)", 1.19]], "structure_Å": "Al1 0.00 0.00 1.96; Cl2 -1.40 0.99 3.26; I3 1.51 2.94 2.22; I4 -2.27 -2.41 2.22; I5 1.80 -1.27 3.29; Al(s) -1.84 1.30 -0.03; Al(s) 1.76 -1.24 0.03; Ir(s) -0.91 -1.22 -0.08; Ir(s) 0.85 1.26 -0.08; Al(s) -0.13 3.77 -0.06; Ir(s) 2.57 3.63 -0.21; Al(s) -3.60 -1.13 -0.06; Ir(s) -2.57 -3.63 -0.21"}, "doubts": ["Some of these results are doubtful; see the notes after them."], "notes_on_the_results": {"doubts": ["It is 0.86 eV higher in rev-vdW-DF2 in the lowest pose found with no bond past the usual limit.", "In DFT 1 of its 5 starts didn't stay whole, and the lowest of those became AlClI2* + I*, so this minimum may be a high and short-lived one, whose energy is no guide to how strongly the face binds it."]}, "run_times": ["a search for a fragment's poses with the learned potential PET-MAD (69 atoms): 320 s on 16 vCPUs (Intel Xeon).", "relaxations with a learned potential, and not DFT (69 atoms): 17 s on one shared H100.", "rev-vdW-DF2 relaxation of a slab, 6 runs (64 to 69 atoms): 18 to 522 s each on 16 vCPUs (AMD EPYC, Intel Xeon).", "rev-vdW-DF2 single point on a slab, with a search for lower electronic states, 3 runs (64 to 69 atoms): 13 to 833 s each on 16 vCPUs (AMD EPYC, Intel Xeon).", "r²SCAN+rVV10 single point on a slab, with a search for lower electronic states, 2 runs (64 to 69 atoms): 79 to 114 s each on 16 vCPUs (AMD EPYC).", "optB88-vdW single point on a slab, with a search for lower electronic states, 2 runs (64 to 69 atoms): 30 to 73 s each on 16 vCPUs (AMD EPYC).", "RPBE single point on a slab, with a search for lower electronic states, 2 runs (64 to 69 atoms): 19 to 56 s each on 16 vCPUs (AMD EPYC, Intel Xeon).", "rev-vdW-DF2 force constants of an adsorbate by finite differences in the DFT code (69 atoms): 480 s on 16 vCPUs (Intel Xeon)."]}